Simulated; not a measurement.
{"formula": "HgBeSe2", "space_group": "I-42d", "property": "point defect", "of": {"defect": "N on Se's site"}, "method": {"name": "r²SCAN supercell at one k-point, searched from several starting structures in PBEsol, corrected for its size, and set against HSE06's band edges", "program": "VASP 6.6.1, with our DFT code for the band edges and the permittivity, and pydefect 0.10.1 for the correction", "known_error": "Twenty-four acceptors' levels were 0.26 eV from measured ones on average, and mostly too deep; formation energies were 0.5 eV off for Schottky and Frenkel pairs, nearly all in halides, and a like calculation of neutral oxygen vacancies was 0.8 eV off."}, "notes": ["Charges from +1 to −1 were calculated, in a supercell of 48 atoms whose images lie 10.6 Å apart. There, at one mean-value k-point, away from Γ, VASP relaxed nine defect structures with PBEsol, and then, with r²SCAN, the best at each charge that the defect held. A relaxation stops, often at its first step in the second functional, once it is predicted to gain under 4 meV more in the first or 8 meV in the second, and that gain is counted. One that runs out of steps may have up to 50 meV left. The size correction (after Kumagai and Oba) uses a static permittivity of 14.3 to 17.9 by axis.", "N₂ is taken as no richer than at 1000 K and 1 bar, and all else is at 0 K.", "Only the nearest neighbours are listed, so longer bonds may be left out.", "The remaining notes are on the crystal's structure and ground state.", "The gap in r²SCAN is typically 20 to 30% too narrow, by our tests."], "caution": "Some of these results are doubtful; see the notes after them.", "structure": {"cell": {"a": 5.743, "c": 10.849}, "sites": [["Hg", "4a", 0, 0, 0], ["Be", "4b", 0, 0, 0.5], ["Se", "8d", 0.3128, 0.25, 0.125]], "relaxed_in": "r²SCAN", "starting_structure": "a calculated one from the Alexandria database"}, "values": {"host_band_gap_eV": 1.86, "stable_charges": [1, -1], "further_charges_may_be_stable": true, "transition_levels": [{"charges": "+1/-1", "above_valence_band_eV": 0.19, "below_conduction_band_eV": 1.67}], "formation_energy_with_fermi_level_at_valence_band_top_eV": {"+1": 2.99, "-1": 3.38}, "formation_energy_with_fermi_level_in_mid_gap_eV": 2.45, "growth_for_these_energies": {"favours_the_defect": "most", "chemical_potentials_from_elements_at_0_K_eV": {"N": -1.03, "Se": -0.52}, "in_equilibrium_with": ["the phases into which the crystal would decompose, in its place", "elemental Hg", "N₂ gas at 1000 K and 1 bar", "solid HgSe from the Materials Project"]}}, "ground_state": {"method": "r²SCAN", "program": "our DFT code", "energy_above_hull_meV_per_atom": 30, "magnetic_order": "none"}, "notes_on_the_results": {"notes": ["Aligned by the mean electrostatic potential, HSE06's valence-band top lies 0.29 eV below r²SCAN's, and its conduction-band bottom 0.18 eV above r²SCAN's, whose gap is 1.38 eV with the supercell's settings. These values leave out spin–orbit coupling, which narrows the ground state's gap by 0.08 eV. Unless it is said below, a deep level stays put while those edges move, so its depth changes by that edge's shift.", "The level (+1/−1) takes more than one electron at once, but there the charge 0 lies 0.08 eV higher with its hole self-trapped (and its self-interaction taken out), so near that a negative U isn't shown.", "At a charge of −1, it has 2 Be at 1.64 Å and 2 Hg at 2.28 Å, where Se had 2 Be at 2.25 Å and 2 Hg at 2.67 Å. At a charge of +1, it has 2 Be at 1.68 Å, 1 Se at 2.00 Å and 1 Hg at 2.36 Å, where Se had 2 Be at 2.25 Å and 2 Hg at 2.67 Å (of which 1 Hg is now 4.12 Å away), and lies 1.0 Å off the site, and one Be atom has moved 0.8 Å towards the defect's site.", "These energies put the crystal 30 meV per atom above its competing phases of other formulas, which is within the functional's error, so it is taken as level with them, which narrows the chemical potentials' range or fixes them.", "These further numbers aren't settled. The distortion that traps the hole costs 0.32 eV, so that its light would peak at 1.43 eV.", "With the Fermi level at the valence-band top, the formation energy is 3.27 eV at a charge of 0. By these runs that charge is never stable."]}, "run_times": {"this_property": ["Our DFT code, r²SCAN single point (8 atoms, 75 k-points): 6 s on 4 vCPUs (AMD EPYC).", "Our DFT code, HSE06 single point with band energies (8 atoms, 75 k-points, bands at 1 k-point): 32 s on 16 vCPUs (AMD EPYC).", "Our DFT code, r²SCAN single point with band energies (8 atoms, 5×5×5 k-mesh, bands at 4 k-points): 8 s on 4 vCPUs (AMD EPYC).", "Our DFT code, r²SCAN DFPT Γ-point phonons, permittivity and Born charges with their ground state (8 atoms, 147 k-points, further k-points of its own for the field's response): 46 s on 16 vCPUs (AMD EPYC).", "pydefect, finite-size charge corrections, 11 runs: 2 s each on 4 vCPUs, summing to 22 s.", "Its runs, timed or not, include those on the perfect crystal, and any on an element, but not those behind its hull of competing phases."]}}